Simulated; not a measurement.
{"material": "GaN with Ca on 25% of the cation sites and Ti on 25% of the cation sites, stress-free", "series": ["GaN with 12 X on cation sites and 12 Ti on cation sites, in a cell of 48 formula units, stress-free: the element X changes", "GaN with n Ca on cation sites and n Ti on cation sites, in a cell of 48 formula units, stress-free: the number n changes", "GaN with 12 Ca on cation sites and 12 X on cation sites, in a cell of 48 formula units, stress-free: the element X changes"], "method": "Plane-wave PAW DFT in our DFT code, with static nuclei, in a neutral periodic cell of 48 formula units, Ga24Ca12Ti12N48. Structures were searched with the learned potential PET-MAD, which also proposed the steps, and relaxed on r²SCAN+rVV10's forces at the k-point (¼, ¼, ¼). Values in r²SCAN, PBEsol and LDA are each relaxed again in that functional, on its own lattice, and HSE06's are single points on the r²SCAN+rVV10 structures. Energies, gaps and charges are taken on four k-points that include Γ, after a search for lower electronic states, which also tries spin in the main method, and in the others if the gap is narrow. A gap is between the last filled and the first empty level there, a defect's included. The smooth cutoff is centred at 570 eV, or 510 eV in HSE06. The cell's size and c/a are free, and it keeps its hexagonal shape. The cations are in one fixed quasi-random arrangement. Coordinations are Hoppe's effective ones, with their weighted bond lengths. The dopants' and vacancies' sites aren't searched again in the reversed state, so it can differ in energy.", "known_errors": ["The checks against measurements give mean differences, for r²SCAN+rVV10 unless another method is named. Our marks were set beforehand. A value's is in brackets, and changes between compositions or stresses have to be within 50% of their size, with 80% going the right way.", "The polarisation, against the remanent one of AlScN, AlBN, AlYN, AlGdN, GaScN and ZnMgO films: 7% off on 15 values (mark 10%); the changes are 37% off; 6 of 6 go the right way. This met our marks.", "The steepest slope of a uniform reversal's energy against its polarisation, in stress-free cells, against alloy films' coercive fields: 4.0 times as large on 9 values (mark 50%). This missed our marks. In clamped AlScN it's 6 times. Films switch by nuclei and moving walls.", "That slope's relative changes, against those of coercive fields: the changes are 39% off; 12 of 14 go the right way. This met our marks.", "Barriers have no measured values. Other dopants weren't checked, nor the effects of vacancies.", "VASP's r²SCAN+rVV10 differs by 1% on 6 barriers (of 228 meV per formula unit on average).", "In undoped crystals, on 24 barriers (of 409 meV per formula unit on average), the differences from the RPA are 3% for r²SCAN+rVV10, 4% for r²SCAN, 8% for PBEsol, 4% for LDA and 2% for HSE06.", "The free path is searched twice, the second time harder, and the lower sound one is kept. ", "Our DFT code warns that the Berry phases' mesh is coarse, but 2×2×4 k-points changed 7 polarisations by 0.2% at most.", "Another quasi-random arrangement of the dopants changed 12 uniform barriers by 4% on average, and 19 meV per formula unit at most."], "starting_state": {"r²SCAN+rVV10": {"a_A": 3.371, "c_A": 5.237, "c_over_a": 1.554, "mean_u": 0.3905, "least_and_most_buckling_of_a_column_A": [0.18, 0.76], "volume_per_cation_site_A3": 25.77, "by_element": {"Ga": {"coordination": 3.9, "bond_A": 1.961, "bader_charge_e": 1.63}, "Ca": {"coordination": 4.1, "bond_A": 2.311, "bader_charge_e": 1.46}, "Ti": {"coordination": 3.7, "bond_A": 1.917, "bader_charge_e": 2.0}, "N": {"coordination": 3.3, "bond_A": 1.965, "bader_charge_e": -1.68}}}, "gap_eV": {"r²SCAN+rVV10": 1.81, "HSE06": 2.66}}, "uniform_reversal": {"by the layered hexagonal structure": {"motion": "Each buckled layer flattens, and buckles the other way.", "no_band_to_a_reversed_state": "In r²SCAN+rVV10 the reversed state had 1 of its 24 columns turn back. It ended with a mean buckling of 0.53 Å the reversed way, 0 columns flat, and its atoms 0.23 Å rms sideways from their sites."}}, "run_times": ["one route's r²SCAN+rVV10 relaxations and elastic bands in our DFT code, with starts and steps from PET-MAD (96 atoms): 451 s on 8 vCPUs (Intel Xeon).", "r²SCAN+rVV10 single points in our DFT code, with a search for lower electronic states and Bader charges (96 atoms): 1,713 s on 16 vCPUs (Intel Xeon).", "the phases, bands and saddle relaxed again in r²SCAN, in our DFT code, with steps from PET-MAD (96 atoms): 831 s on 8 vCPUs (Intel Xeon).", "r²SCAN single points in our DFT code, with a search for lower electronic states (96 atoms): 246 s on 16 vCPUs (Intel Xeon 6975P-C).", "the phases, bands and saddle relaxed again in PBEsol, in our DFT code, with steps from PET-MAD (96 atoms): 380 s on 8 vCPUs (Intel Xeon).", "PBEsol single points in our DFT code, with a search for lower electronic states (96 atoms): 93 s on 16 vCPUs (Intel Xeon).", "the phases, bands and saddle relaxed again in LDA, in our DFT code, with steps from PET-MAD (96 atoms): 772 s on 8 vCPUs (Intel Xeon).", "LDA single points in our DFT code, with a search for lower electronic states (96 atoms): 161 s on 16 vCPUs (Intel Xeon).", "HSE06 single points in our DFT code, with a search for lower electronic states (96 atoms): 2,960 s on 16 vCPUs (AMD EPYC)."]}